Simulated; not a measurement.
{"formula": "Sc2TeS2", "space_group": "Immm", "property": "electric field gradients and quadrupole couplings", "method": {"name": "r²SCAN+rVV10", "program": "dft", "known_error": "In our tests on 74 crystals, 83 quadrupole couplings of various elements lay typically 10% from the measured ones, and within 25% four times in five, though small ones can be far off."}, "notes": ["The gradients are for atoms at rest. Vzz is the tensor's principal value of largest size. A coupling is the size of eQVzz/h, for the isotope's tabulated quadrupole moment Q (Stone, IAEA, INDC(NDS)-0833, 2021).", "Spin–orbit coupling is left out, which can move the gradients at and beside Te. In our tests it moved some heavy elements' by next to nothing, and Bi's in Bi₂Se₃ by over half.", "The remaining notes are on the crystal's structure and ground state.", "Without spin–orbit coupling, a narrow gap in r²SCAN+rVV10 of a compound of Sb, Te, Hg or Tl can be too wide as well as too narrow."], "structure": {"cell": {"a": 3.9, "b": 5.079, "c": 12.531}, "sites": [["Sc", "4i", 0, 0, 0.1707], ["Te", "2b", 0, 0.5, 0.5], ["S", "4j", 0.5, 0, 0.3044]], "relaxed_in": "r²SCAN+rVV10", "starting_structure": "a calculated one, made by putting other elements into a structure from the Materials Project or the Crystallography Open Database and relaxing it with the learned potential PET-OMat"}, "values": {"sites": {"Sc": {"Vzz_1e21_V_per_m2": 0.75, "asymmetry": 0.52, "Vzz_axis": "along c", "isotope": "45Sc", "quadrupole_coupling_size_MHz": 3.99, "highest_NQR_line_MHz": 0.832}, "Te": {"Vzz_1e21_V_per_m2": -8.59, "asymmetry": 0.3}, "S": {"Vzz_1e21_V_per_m2": 0.5, "asymmetry": 0.44, "isotope": "33S", "quadrupole_coupling_size_MHz": 0.845, "highest_NQR_line_MHz": 0.436}}}, "ground_state": {"method": "r²SCAN+rVV10", "program": "dft", "energy_above_hull_meV_per_atom": 25, "magnetic_order": "none"}, "run_times": {"this_property": ["r²SCAN+rVV10 single point with electric field gradients (5 atoms, 320 k-points): 9 s on 4 vCPUs (AMD EPYC)."]}}